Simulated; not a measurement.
{"formula": "Pd2HfSn", "space_group": "Pmmn", "property": "orbital make-up of the electronic states", "method": {"name": "r²SCAN, with Löwdin's projections of the states", "program": "our DFT code", "known_error": "In our tests on 61 crystals, our DFT code and VASP agreed within 0.05 eV on a centre and 1 point on a share nine times in ten, but another choice of orbitals often changes a share by 10 to 60% of itself, and typically moves a centre by 0.1 eV, or by 0.3 for an early metal's d and 0.7 for a metal's p."}, "notes": ["Our DFT code projects the states on free atoms' orbitals, made orthogonal by Löwdin's method, and our own script averages over energy, so counts and shares are approximate.", "A shell's centre is the mean energy of the middle 80% of its filled states, over all its element's atoms, and its marks are the means around their 10% and 90% points. Its count includes its share of the bonds, so a formally empty shell has one too.", "Energies are from the Fermi level, and states are counted down to −12 eV, or −17 for Hf 5d, Sn 5s and Sn 5p. A shell may have gaps between its marks, so its centre is a mean and needn't be a level. Weight in a distant band can pull a mark far out, and the centre too.", "Densities of states are of both spins, and are converged to about 5%, except beside narrow peaks and in dips. Those at the Fermi level are averaged over about 0.1 eV, so beside a steep edge they take in its tail.", "The rest of the states lies in shells that aren't named, such as most elements' outer s, or in no orbital, as between the atoms. Most metals' empty p shells aren't projected on, so their neighbours' counts and shares take in part of that weight.", "These states are calculated without spin–orbit coupling, which would split Hf 5d and Sn 5p."], "values": {"filled_shells": {"Pd 4d": {"electrons_per_atom": 9.3, "centre_eV": -3.74, "lower_mark_eV": -5.2, "upper_mark_eV": -2.0}, "Hf 5d": {"electrons_per_atom": 2.9, "centre_eV": -3.02, "lower_mark_eV": -6.4, "upper_mark_eV": -0.4}, "Sn 5s": {"electrons_per_atom": 1.3, "centre_eV": -8.45, "lower_mark_eV": -9.8, "upper_mark_eV": -2.9}, "Sn 5p": {"electrons_per_atom": 3.0, "centre_eV": -3.65, "lower_mark_eV": -6.1, "upper_mark_eV": -0.7}}, "states_at_the_fermi_level_per_eV_per_atom": 0.31, "mean_states_per_eV_per_atom_in_ranges_from_the_fermi_level": {"−1.5 to 0 eV": 0.52, "−0.3 to 0 eV": 0.36, "0 to 0.3 eV": 0.24, "0 to 1.5 eV": 0.39}, "shares_at_the_fermi_level_percent": {"Hf 5d": 49, "Pd 4d": 26, "Sn 5p": 14, "Sn 5s": 1, "the rest": 10}, "states_at_the_fermi_level_per_eV_per_atom_of_its_element": {"Pd 4d": 0.16, "Hf 5d": 0.61, "Sn 5s": 0.011, "Sn 5p": 0.18}}, "structure": {"origin_choice": 2, "cell": {"a": 4.782, "b": 6.107, "c": 4.831}, "sites": [["Pd", "4e", 0.25, 0.0011, 0.2061], ["Hf", "2a", 0.25, 0.25, 0.7233], ["Sn", "2b", 0.25, 0.75, 0.719]], "relaxed_in": "r²SCAN", "starting_structure": "a calculated one from the Alexandria database"}, "ground_state": {"method": "r²SCAN", "program": "our DFT code", "energy_above_hull_meV_per_atom": 53, "magnetic_order": "none"}, "notes_on_the_results": {"notes": ["Within 1.5 eV of the Fermi level the density of states, per eV and atom and averaged over about 0.1 eV, is highest (0.79) at the upper end of that range. Within 1.5 eV of the Fermi level it is lowest (0.21) at +0.25 eV."]}, "run_times": {"this_property": ["Our DFT code, r²SCAN single point with density of states (8 atoms, 384 k-points, 2,156-point k-mesh for the density of states): 27 s on 16 vCPUs (AMD EPYC)."]}}